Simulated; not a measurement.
{"material": "amorphous SiO₂/largely crystalline HfO₂ with an oxide layer of 50% Tm and 50% Y", "family": "dipole layers between amorphous silica and largely crystalline hafnia", "design": {"dopant": "Y", "codopant": "Tm", "share": 50}, "added_cations_1e14_per_cm2": {"Tm": 3.63, "Y": 3.63}, "method": "Learned potentials made this structure. NEP89 quenched the two films, and PET-MAD relaxed them, and then, with every mass set to 25 u, melted the middle of the stack at 5000 K, held it at 3200 K for 4.5 ps, cooled it to 1400 K in 9 ps and then to 100 K, and relaxed it. r²SCAN in our DFT code at 500 eV (PAW, Γ point, dipole correction) then relaxed it for up to 12 steps, towards 0.12 eV/Å. Atoms tagged 0 stayed where the potentials put them, and those tagged 2 moved as one body. The undoped stacks' and crystalline oxides' values were calculated beforehand in our DFT code, with the same PAW files. A threshold shift is the vacuum step of a blank, which is the same stack with a layer of HfO₂, less this stack's. The learned potential is poor for open 4f shells, so it melted Lu in place of Tm, and only the DFT relaxation tells the two apart. There Tm is trivalent, with its 4f electrons held in the core, so their levels are left out of the gap.", "check_against_measurements": "This method missed its check: for six elements, differences between mean shifts were 0.32 V off, where 0.25 was allowed and predicting no change gives 0.44. That supports a large change's direction, and not its size. The other quantities are unchecked. No measured shift was compared for Tm. Measured with Y alone, in other stacks: −0.14 V for 0.1 nm of its oxide, and −0.22 V for 0.7 nm (Zheng et al., IEEE Transactions on Electron Devices, 2022).", "limits": "There is no silicon channel, gate metal or fixed charge, and the layer was put at the interface by hand. The potentials have no explicit long-range electrostatics. PET-MAD's energies favour large dipoles more than r²SCAN's do, so it probably exaggerates differences between layers. The slab's free faces can set its gap. The melt's height is fixed by an assumed volume for each oxide, which the added thickness mostly repeats.", "note": "This is one small glass. Its step scatters from glass to glass by 0.6 to 1.2 V, depending on the layer, so only the mean of many is a prediction. A state's shares are as our DFT code divides it among the atoms, and another division would give other shares.", "caution": "Some of these results are doubtful; see the notes after them.", "zero_of_the_shifts": "The blank only adds HfO₂ to HfO₂, which should shift nothing, yet its vacuum step lies 0.26 ± 0.05 V from that of the stack with no layer, for an unknown cause. So the zero of these shifts is unsure by about that much, and those from the blank were mostly more negative than the measured ones.", "threshold_shift_of_all_cells_V": {"mean": -0.305, "standard_error": 0.077, "cells": 127, "mean_from_the_stack_with_no_layer": -0.043}, "r2SCAN": {"vacuum_step_hafnia_less_silica_eV": -1.131, "slab_gap_eV": 3.864, "highest_filled_state_shares": {"O": 0.93, "Si": 0.0, "Hf": 0.01, "Y": 0.02, "Tm": 0.03}, "lowest_empty_state_shares": {"O": 0.4, "Si": 0.0, "Hf": 0.6, "Y": 0.0, "Tm": 0.0}, "threshold_shift_V": -0.297, "largest_force_left_eV_per_angstrom": 0.229, "dopants": {"Tm": {"effective_coordination_number": 5.64, "oxygen_bond_angstrom": 2.228, "share_of_its_oxygens_on_Si": 0.59, "share_of_its_oxygens_on_Hf": 0.45}, "Y": {"effective_coordination_number": 5.23, "oxygen_bond_angstrom": 2.226, "share_of_its_oxygens_on_Si": 0.57, "share_of_its_oxygens_on_Hf": 0.57}}, "Si_O_Si_bridges": 39, "oxygens_on_one_Si": 18, "O_O_bonds": 0}, "structure_from_the_learned_potentials": {"cell_angstrom": [10.5, 10.5, 29.0], "elements": "O Si Si Si O O O Si O O O Si Si O Si O Si Si Si O Si O O Si O O O Si Si O O O O O Si O O Si O O Si O O O O Si O O Si O O O O Si O Si O O O Si Si O O Si O O O O O O O O O O O O O O O Hf O O O Hf O O O Hf O O Hf O Hf O O O O Hf O O O Hf O O Hf O O Hf Hf Hf O O O Hf O Hf O O O O O Hf Hf Hf Hf O O O Hf Hf O O Hf O O O Hf Hf Hf O Hf O O O O O O O O Y O Y Tm Tm Y O O Tm O Tm O O O Y", "tags": "00111100000110111001000110100110001110100111110011010100111110001101111012212111111212121221211121122221122121122121221212122111122212221121222111111111111111111111", "positions_angstrom": [[3.377, 3.662, 5.802], [4.443, 4.417, 6.786], [7.337, 6.796, 8.815], [5.343, 2.257, 11.217], [0.098, 8.704, 12.021], [3.409, 5.372, 12.821], [4.053, 10.207, 8.25], [3.452, 9.07, 7.247], [10.32, 10.194, 5.615], [0.429, 7.787, 6.898], [9.6, 4.135, 7.113], [4.935, 0.708, 15.017], [5.141, 10.438, 9.433], [0.727, 4.237, 5.158], [3.469, 6.998, 16.307], [5.295, 1.521, 9.783], [0.903, 7.487, 11.391], [1.226, 7.245, 8.247], [0.24, 4.218, 8.232], [5.162, 7.285, 11.887], [5.361, 7.169, 6.73], [0.87, 9.965, 8.07], [9.397, 2.346, 5.124], [7.913, 9.358, 9.651], [0.779, 1.295, 9.913], [4.699, 8.564, 6.343], [8.301, 0.89, 13.589], [9.644, 3.925, 5.526], [10.428, 0.563, 8.745], [4.993, 3.788, 10.822], [9.177, 10.417, 9.624], [4.219, 6.012, 6.663], [7.773, 5.666, 7.757], [6.551, 6.678, 5.738], [0.946, 2.806, 10.546], [6.839, 2.256, 11.909], [10.361, 3.702, 9.709], [0.819, 9.331, 6.57], [8.405, 9.765, 15.859], [2.749, 7.837, 8.085], [1.814, 3.294, 6.004], [8.384, 8.043, 8.808], [4.358, 1.65, 12.318], [5.096, 9.86, 14.151], [7.411, 8.802, 11.117], [3.744, 6.436, 11.698], [6.019, 4.172, 6.393], [0.948, 5.666, 8.343], [9.042, 0.566, 15.095], [6.652, 10.048, 8.93], [9.992, 1.498, 7.492], [0.489, 6.083, 12.092], [1.41, 1.772, 5.594], [3.769, 4.24, 9.865], [2.364, 9.515, 6.119], [7.235, 5.285, 6.248], [2.587, 7.668, 11.782], [2.455, 3.37, 10.349], [0.791, 7.662, 9.764], [7.262, 2.151, 13.454], [6.817, 7.325, 11.636], [4.112, 3.984, 8.31], [5.928, 7.349, 8.258], [10.37, 1.303, 5.91], [7.142, 6.314, 10.353], [0.627, 2.617, 12.105], [1.483, 3.366, 7.602], [8.616, 1.745, 16.132], [4.651, 9.677, 10.721], [7.568, 6.848, 12.95], [3.586, 5.815, 10.189], [8.346, 4.826, 5.131], [1.762, 3.434, 17.81], [3.438, 5.44, 22.058], [10.437, 0.189, 22.055], [7.995, 4.806, 16.692], [6.937, 7.967, 21.868], [0.151, 9.401, 18.045], [3.587, 1.797, 18.051], [3.449, 8.31, 19.774], [5.164, 6.923, 19.966], [1.768, 1.469, 20.174], [2.1, 0.249, 12.725], [10.438, 3.966, 23.444], [0.053, 1.454, 18.232], [8.686, 2.672, 23.815], [10.315, 6.616, 18.271], [1.687, 1.303, 22.338], [3.276, 7.227, 17.967], [5.186, 7.925, 23.823], [3.438, 3.965, 23.44], [1.533, 4.074, 20.2], [5.189, 1.302, 22.338], [8.742, 9.312, 19.814], [1.757, 6.905, 20.216], [7.806, 3.529, 14.099], [3.436, 2.714, 21.854], [1.632, 0.165, 18.54], [6.668, 4.719, 19.114], [1.691, 5.112, 23.874], [3.437, 0.187, 22.052], [8.687, 6.558, 22.355], [1.687, 2.672, 23.808], [6.855, 1.98, 18.03], [3.189, 3.311, 16.41], [8.688, 10.369, 23.872], [10.438, 5.442, 22.062], [6.951, 8.334, 19.769], [10.436, 9.222, 23.45], [5.149, 0.448, 18.537], [1.653, 9.371, 20.061], [5.187, 2.671, 23.81], [10.43, 2.718, 21.857], [8.534, 5.715, 18.396], [5.188, 5.111, 23.873], [10.435, 8.141, 19.7], [10.428, 7.969, 21.869], [8.685, 7.926, 23.83], [2.138, 3.642, 14.751], [6.936, 2.715, 21.855], [5.185, 9.509, 20.078], [8.687, 1.305, 22.34], [7.153, 2.898, 19.777], [5.19, 6.554, 22.351], [6.939, 3.964, 23.443], [7.047, 7.143, 18.026], [5.226, 1.885, 20.128], [0.044, 0.445, 14.623], [7.106, 3.181, 16.224], [3.438, 9.22, 23.447], [6.939, 5.44, 22.06], [1.689, 10.368, 23.869], [0.059, 2.768, 19.729], [5.186, 10.367, 23.869], [1.685, 7.926, 23.822], [8.689, 5.113, 23.876], [5.301, 5.763, 18.135], [3.216, 2.973, 19.725], [6.938, 9.22, 23.449], [3.455, 9.778, 18.266], [1.688, 6.555, 22.352], [6.938, 0.187, 22.055], [3.435, 7.965, 21.866], [8.577, 6.806, 20.219], [5.102, 6.984, 16.314], [2.733, 7.654, 15.082], [2.89, 5.448, 16.359], [5.383, 0.176, 16.472], [5.216, 3.961, 16.638], [9.128, 5.371, 13.268], [9.046, 3.99, 19.31], [0.011, 0.239, 12.46], [1.801, 5.758, 14.252], [3.741, 9.516, 12.501], [1.741, 5.533, 18.474], [6.803, 9.69, 18.175], [3.578, 1.573, 15.141], [2.562, 2.253, 13.228], [3.886, 4.674, 18.988], [8.811, 0.211, 18.077], [8.693, 1.601, 20.188], [6.095, 1.854, 14.605], [10.32, 5.736, 14.802], [6.513, 8.756, 16.166]]}, "structure_after_r2SCAN": {"cell_angstrom": [10.5, 10.5, 29.0], "elements": "O Si Si Si O O O Si O O O Si Si O Si O Si Si Si O Si O O Si O O O Si Si O O O O O Si O O Si O O Si O O O O Si O O Si O O O O Si O Si O O O Si Si O O Si O O O O O O O O O O O O O O O Hf O O O Hf O O O Hf O O Hf O Hf O O O O Hf O O O Hf O O Hf O O Hf Hf Hf O O O Hf O Hf O O O O O Hf Hf Hf Hf O O O Hf Hf O O Hf O O O Hf Hf Hf O Hf O O O O O O O O Y O Y Tm Tm Y O O Tm O Tm O O O Y", "tags": "00111100000110111001000110100110001110100111110011010100111110001101111012212111111212121221211121122221122121122121221212122111122212221121222111111111111111111111", "positions_angstrom": [[3.377, 3.662, 5.802], [4.443, 4.417, 6.786], [7.358, 6.822, 8.804], [5.602, 2.413, 11.116], [0.431, 8.952, 12.001], [3.554, 5.288, 12.62], [4.053, 10.207, 8.25], [3.452, 9.07, 7.247], [10.32, 10.194, 5.615], [0.429, 7.787, 6.898], [9.6, 4.135, 7.113], [5.276, 1.313, 14.565], [5.111, 10.459, 9.467], [0.727, 4.237, 5.158], [3.834, 7.6, 15.828], [5.302, 1.552, 9.785], [0.986, 7.601, 11.386], [1.226, 7.245, 8.247], [0.24, 4.218, 8.232], [5.242, 7.306, 11.832], [5.361, 7.169, 6.73], [0.87, 9.965, 8.07], [9.397, 2.346, 5.124], [7.907, 9.413, 9.595], [0.808, 1.327, 9.898], [4.699, 8.564, 6.343], [8.794, 1.376, 13.296], [9.644, 3.925, 5.526], [10.428, 0.563, 8.745], [5.164, 3.917, 10.689], [9.167, 10.457, 9.58], [4.219, 6.012, 6.663], [7.773, 5.666, 7.757], [6.551, 6.678, 5.738], [1.023, 2.852, 10.502], [7.185, 2.494, 11.564], [10.406, 3.724, 9.713], [0.819, 9.331, 6.57], [8.739, 10.34, 15.559], [2.749, 7.837, 8.085], [1.814, 3.294, 6.004], [8.371, 8.099, 8.741], [4.786, 1.971, 12.411], [5.403, 10.305, 13.953], [7.451, 8.894, 11.074], [3.863, 6.454, 11.575], [6.019, 4.172, 6.393], [0.948, 5.666, 8.343], [9.442, 1.122, 14.854], [6.611, 10.075, 8.924], [9.992, 1.498, 7.492], [0.479, 6.306, 12.234], [1.41, 1.772, 5.594], [3.851, 4.294, 9.837], [2.364, 9.515, 6.119], [7.235, 5.285, 6.248], [2.668, 7.615, 11.779], [2.572, 3.391, 10.38], [0.792, 7.658, 9.771], [7.721, 2.589, 13.075], [6.893, 7.435, 11.62], [4.112, 3.984, 8.31], [5.928, 7.349, 8.258], [10.37, 1.303, 5.91], [7.235, 6.395, 10.369], [0.777, 2.746, 12.062], [1.483, 3.366, 7.602], [8.985, 2.351, 15.798], [4.607, 9.72, 10.764], [7.59, 7.171, 13.021], [3.644, 5.88, 10.068], [8.346, 4.826, 5.131], [2.067, 4.074, 17.523], [3.82, 6.132, 21.592], [10.819, 0.88, 21.589], [8.295, 5.445, 16.059], [7.319, 8.659, 21.402], [0.501, 10.076, 17.64], [3.922, 2.46, 17.653], [3.812, 8.978, 19.299], [5.529, 7.576, 19.438], [2.147, 2.165, 19.727], [2.491, 0.638, 12.655], [10.82, 4.658, 22.978], [0.434, 2.107, 17.803], [9.068, 3.364, 23.349], [10.691, 7.321, 17.851], [2.07, 1.994, 21.872], [3.539, 7.937, 17.429], [5.569, 8.616, 23.357], [3.82, 4.656, 22.974], [1.933, 4.809, 19.82], [5.571, 1.993, 21.872], [9.095, 9.96, 19.425], [2.149, 7.588, 19.75], [8.205, 3.997, 13.688], [3.818, 3.405, 21.388], [1.999, 0.837, 18.097], [7.093, 5.39, 18.584], [2.073, 5.804, 23.408], [3.82, 0.878, 21.586], [9.07, 7.25, 21.889], [2.069, 3.364, 23.342], [7.217, 2.636, 17.63], [3.5, 3.883, 16.078], [9.07, 11.06, 23.406], [10.82, 6.134, 21.596], [7.315, 8.959, 19.299], [10.819, 9.913, 22.984], [5.51, 1.114, 18.125], [2.035, 10.057, 19.625], [5.57, 3.362, 23.344], [10.812, 3.409, 21.39], [8.942, 6.388, 17.814], [5.57, 5.803, 23.407], [10.803, 8.822, 19.256], [10.811, 8.66, 21.403], [9.067, 8.617, 23.364], [2.228, 4.078, 14.578], [7.318, 3.407, 21.389], [5.535, 10.161, 19.654], [9.069, 1.997, 21.874], [7.555, 3.596, 19.33], [5.572, 7.245, 21.885], [7.321, 4.656, 22.977], [7.438, 7.798, 17.51], [5.613, 2.576, 19.69], [0.47, 0.895, 14.542], [7.397, 3.716, 15.818], [3.82, 9.912, 22.981], [7.322, 6.132, 21.594], [2.071, 11.059, 23.402], [0.484, 3.491, 19.227], [5.569, 11.059, 23.403], [2.067, 8.617, 23.356], [9.072, 5.805, 23.41], [5.697, 6.381, 17.632], [3.577, 3.686, 19.313], [7.32, 9.911, 22.983], [3.828, 10.444, 17.814], [2.07, 7.246, 21.886], [7.321, 0.879, 21.589], [3.817, 8.657, 21.4], [8.926, 7.43, 19.716], [5.456, 7.593, 15.853], [3.151, 8.2, 14.523], [3.281, 6.043, 15.907], [5.754, 0.898, 16.081], [5.557, 4.532, 16.195], [9.242, 5.98, 13.752], [9.442, 4.661, 18.728], [0.417, 0.506, 12.42], [1.981, 6.174, 14.016], [3.797, 9.553, 12.661], [2.084, 6.224, 18.016], [7.151, 10.354, 17.784], [3.957, 2.217, 14.832], [2.856, 2.81, 12.967], [4.252, 5.342, 18.479], [9.164, 0.88, 17.749], [9.083, 2.302, 19.72], [6.554, 2.354, 14.236], [10.748, 6.381, 15.076], [6.812, 9.436, 15.751]]}, "notes_on_the_results": {"known_limit": "Where our DFT code holds a lanthanide's 4f shell in the core, it uses pslibrary's PAW files with an added f projector. That projector was set by agreement with VASP, so a repeat in VASP isn't wholly independent. "}, "run_times": ["melt and quench of 2 cells with the learned potential PET-MAD, 64 runs (164 atoms): 2,358 to 5,002 s each on 4 vCPUs (AMD EPYC, Intel Xeon).", "r²SCAN relaxation in our DFT code, 128 runs (164 atoms): 153 to 1,364 s each on 16 vCPUs (AMD EPYC, Intel Xeon).", "HSE06 single point in our DFT code, 4 runs (164 atoms): 832 to 1,126 s each on 16 vCPUs (AMD EPYC, Intel Xeon)."]}